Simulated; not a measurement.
{"material": "amorphous SiO₂/largely crystalline HfO₂ with an oxide layer of 75% Ac and 25% Lu", "family": "dipole layers between amorphous silica and largely crystalline hafnia", "design": {"dopant": "Ac", "codopant": "Lu", "share": 25}, "added_cations_1e14_per_cm2": {"Ac": 5.44, "Lu": 1.81}, "method": "Learned potentials made this structure. NEP89 quenched the two films, and PET-MAD relaxed them, and then, with every mass set to 25 u, melted the middle of the stack at 5000 K, held it at 3200 K for 4.5 ps, cooled it to 1400 K in 9 ps and then to 100 K, and relaxed it. r²SCAN at 500 eV (PAW, Γ point, dipole correction) then relaxed it for up to 12 steps, towards 0.12 eV/Å. Atoms tagged 0 stayed where the potentials put them, and those tagged 2 moved as one body. The undoped stacks' and crystalline oxides' values were calculated beforehand in the DFT code, with the same PAW files. A threshold shift is the vacuum step of a blank, which is the same stack with a layer of HfO₂, less this stack's.", "check_against_measurements": "This method missed its check: for six elements, differences between mean shifts were 0.32 V off, where 0.25 was allowed and predicting no change gives 0.44. That supports a large change's direction, and not its size. The other quantities are unchecked. No measured shift was compared for Ac. No measured shift was compared for Lu.", "limits": "There is no silicon channel, gate metal or fixed charge, and the layer was put at the interface by hand. The potentials have no explicit long-range electrostatics. PET-MAD's energies favour large dipoles more than r²SCAN's do, so it probably exaggerates differences between layers. The slab's free faces can set its gap. The melt's height is fixed by an assumed volume for each oxide, which the added thickness mostly repeats.", "note": "This is one small glass. Its step scatters from glass to glass by 0.6 to 1.2 V, depending on the layer, so only the mean of many is a prediction. A state's shares are as the DFT code divides it among the atoms, and another division would give other shares.", "zero_of_the_shifts": "The blank only adds HfO₂ to HfO₂, which should shift nothing, yet its vacuum step lies 0.26 ± 0.05 V from that of the stack with no layer, for an unknown cause. So the zero of these shifts is unsure by about that much, and those from the blank were mostly more negative than the measured ones.", "threshold_shift_of_all_cells_V": {"mean": -0.499, "standard_error": 0.071, "cells": 128, "mean_from_the_stack_with_no_layer": -0.234}, "r2SCAN": {"vacuum_step_hafnia_less_silica_eV": -1.316, "slab_gap_eV": 4.015, "highest_filled_state_shares": {"O": 0.91, "Si": 0.02, "Hf": 0.01, "Ac": 0.06, "Lu": 0.0}, "lowest_empty_state_shares": {"O": 0.56, "Si": 0.01, "Hf": 0.29, "Ac": 0.09, "Lu": 0.05}, "threshold_shift_V": -0.145, "largest_force_left_eV_per_angstrom": 0.117, "dopants": {"Ac": {"effective_coordination_number": 5.98, "oxygen_bond_angstrom": 2.551, "share_of_its_oxygens_on_Si": 0.4, "share_of_its_oxygens_on_Hf": 0.57}, "Lu": {"effective_coordination_number": 5.72, "oxygen_bond_angstrom": 2.233, "share_of_its_oxygens_on_Si": 0.08, "share_of_its_oxygens_on_Hf": 0.83}}, "Si_O_Si_bridges": 44, "oxygens_on_one_Si": 8, "O_O_bonds": 0}, "structure_from_the_learned_potentials": {"cell_angstrom": [10.5, 10.5, 30.0], "elements": "O Si O O O O O O O O O O O Si Si Si O O Si Si O O O O Si Si O Si Si O Si O Si O O O O Si O Si Si O O O Si O O O O O Si O O O O O O O Si O Si O Si O O Si Si Si Si O O O Hf O O Hf Hf O O O O O O O O O O O O Hf O O O Hf O Hf O O O O O O Hf O Hf O O Hf Hf Hf O O Hf O O O Hf Hf O O O O Hf O Hf Hf O Hf O Hf O Hf O O Hf Hf O O O Hf O O O Hf O Ac Ac O Lu Ac O O O O O O O O Ac O O Lu Ac Ac", "tags": "01100111000100001100110111110001100100111000001010010110000111100011001111121122222111212221111211212221112211212222112211212122112221122211121211111111111111111111", "positions_angstrom": [[9.02, 7.674, 6.297], [9.794, 7.284, 11.538], [3.047, 7.554, 11.154], [6.569, 7.898, 8.907], [5.704, 0.952, 7.949], [3.886, 8.466, 13.605], [6.66, 6.202, 13.306], [2.568, 1.485, 10.26], [7.184, 9.766, 6.36], [5.627, 4.313, 5.731], [6.888, 3.154, 7.616], [7.815, 3.76, 11.426], [9.786, 10.264, 6.257], [10.114, 6.482, 6.635], [3.222, 9.884, 6.578], [6.782, 3.162, 5.988], [10.09, 8.232, 12.854], [1.804, 7.0, 13.522], [4.653, 4.762, 6.997], [9.652, 3.538, 6.272], [5.734, 6.082, 10.685], [0.57, 7.207, 10.591], [3.261, 10.345, 8.13], [5.782, 2.73, 9.991], [5.612, 5.648, 12.253], [1.932, 7.837, 9.977], [1.813, 9.435, 9.91], [0.645, 7.986, 14.118], [9.175, 4.836, 8.894], [6.327, 1.685, 5.497], [5.993, 0.391, 6.425], [7.149, 10.073, 10.442], [4.544, 9.922, 13.278], [0.166, 2.249, 6.13], [3.303, 5.57, 6.572], [9.366, 5.858, 12.195], [5.41, 5.811, 7.963], [2.508, 6.942, 6.99], [6.09, 9.577, 12.856], [6.445, 2.977, 11.421], [7.758, 8.805, 9.608], [2.224, 7.022, 8.582], [3.272, 8.268, 6.497], [9.987, 6.098, 8.227], [8.67, 9.215, 6.788], [1.891, 0.118, 5.956], [8.528, 7.92, 10.749], [4.352, 3.371, 7.834], [6.48, 1.548, 12.173], [10.084, 5.055, 5.825], [0.534, 0.724, 6.66], [9.938, 4.347, 10.236], [1.067, 7.062, 6.278], [3.78, 0.144, 12.08], [5.478, 3.969, 12.301], [8.748, 9.251, 8.409], [8.274, 3.358, 5.416], [9.363, 3.619, 7.855], [5.638, 2.512, 8.422], [2.63, 2.373, 12.849], [7.129, 0.049, 11.997], [4.102, 5.932, 12.859], [9.341, 4.263, 11.75], [4.597, 10.316, 5.857], [0.81, 0.624, 8.289], [6.348, 6.304, 9.163], [2.447, 1.115, 11.87], [3.185, 7.257, 12.729], [2.168, 0.381, 9.179], [7.698, 5.417, 9.158], [8.489, 10.446, 12.778], [9.933, 3.282, 12.838], [9.042, 8.848, 19.925], [1.221, 9.334, 14.781], [6.066, 1.07, 19.74], [1.919, 0.866, 24.151], [1.79, 0.052, 20.356], [2.751, 7.104, 17.364], [3.668, 7.265, 24.583], [3.668, 10.072, 24.524], [7.167, 10.074, 24.531], [7.17, 2.015, 24.582], [3.669, 4.822, 24.529], [10.204, 8.893, 18.072], [5.17, 3.59, 18.656], [2.278, 9.477, 18.79], [8.909, 4.869, 22.575], [3.675, 8.687, 21.005], [8.918, 7.59, 22.768], [8.918, 0.868, 24.154], [5.417, 10.117, 22.57], [0.338, 1.14, 16.618], [10.21, 4.068, 16.594], [5.42, 9.747, 20.434], [0.078, 4.025, 20.865], [1.919, 6.117, 24.156], [1.963, 1.759, 19.03], [0.304, 9.187, 20.881], [8.908, 10.118, 22.57], [8.357, 10.226, 15.635], [7.167, 4.824, 24.537], [5.418, 4.868, 22.574], [5.42, 0.867, 24.155], [1.769, 4.465, 18.459], [5.434, 4.686, 20.403], [3.965, 5.833, 19.595], [3.669, 2.013, 24.581], [0.17, 3.453, 23.056], [9.306, 0.011, 17.359], [1.89, 4.758, 20.447], [1.916, 4.864, 22.573], [1.494, 6.636, 20.04], [3.671, 8.702, 23.053], [1.92, 2.338, 22.764], [5.419, 7.59, 22.77], [1.916, 10.113, 22.568], [3.047, 7.668, 19.391], [7.871, 1.963, 19.529], [0.167, 10.072, 24.521], [0.17, 7.265, 24.581], [6.862, 5.91, 19.844], [5.614, 5.84, 16.912], [0.169, 8.702, 23.052], [9.28, 0.571, 19.519], [7.169, 3.458, 23.058], [8.687, 5.08, 20.444], [7.17, 7.266, 24.584], [3.67, 3.454, 23.055], [7.166, 3.494, 20.934], [1.142, 2.921, 17.268], [0.171, 2.013, 24.58], [8.918, 6.119, 24.159], [5.421, 2.34, 22.77], [5.006, 8.471, 18.848], [6.482, 7.613, 17.632], [5.42, 6.118, 24.16], [8.919, 2.342, 22.768], [0.168, 4.823, 24.527], [8.616, 3.794, 18.893], [4.078, 1.901, 19.079], [3.614, 3.555, 20.866], [1.919, 7.587, 22.766], [4.415, 0.827, 17.443], [7.168, 8.707, 23.056], [7.7, 9.193, 18.292], [7.841, 7.956, 14.473], [4.233, 2.982, 14.346], [6.283, 2.551, 15.426], [3.751, 5.123, 17.502], [3.076, 9.437, 16.408], [9.304, 6.83, 19.717], [7.192, 8.899, 20.915], [3.732, 0.618, 20.566], [5.919, 8.75, 16.111], [4.515, 0.326, 14.635], [8.1, 6.689, 16.744], [1.076, 0.395, 12.214], [7.784, 1.599, 17.562], [10.208, 1.155, 13.843], [2.82, 3.429, 16.29], [10.211, 7.225, 15.174], [6.299, 0.565, 16.244], [7.608, 4.17, 16.64], [0.044, 6.546, 17.474]]}, "structure_after_r2SCAN": {"cell_angstrom": [10.5, 10.5, 30.0], "elements": "O Si O O O O O O O O O O O Si Si Si O O Si Si O O O O Si Si O Si Si O Si O Si O O O O Si O Si Si O O O Si O O O O O Si O O O O O O O Si O Si O Si O O Si Si Si Si O O O Hf O O Hf Hf O O O O O O O O O O O O Hf O O O Hf O Hf O O O O O O Hf O Hf O O Hf Hf Hf O O Hf O O O Hf Hf O O O O Hf O Hf Hf O Hf O Hf O Hf O O Hf Hf O O O Hf O O O Hf O Ac Ac O Lu Ac O O O O O O O O Ac O O Lu Ac Ac", "tags": "01100111000100001100110111110001100100111000001010010110000111100011001111121122222111212221111211212221112211212222112211212122112221122211121211111111111111111111", "positions_angstrom": [[9.02, 7.674, 6.297], [9.765, 7.3, 11.507], [3.001, 7.538, 11.156], [6.569, 7.898, 8.907], [5.704, 0.952, 7.949], [3.808, 8.467, 13.577], [6.599, 6.244, 13.243], [2.504, 1.509, 10.251], [7.184, 9.766, 6.36], [5.627, 4.313, 5.731], [6.888, 3.154, 7.616], [7.783, 3.785, 11.438], [9.786, 10.264, 6.257], [10.114, 6.482, 6.635], [3.222, 9.884, 6.578], [6.782, 3.162, 5.988], [10.061, 8.251, 12.799], [1.737, 6.986, 13.534], [4.653, 4.762, 6.997], [9.652, 3.538, 6.272], [5.681, 6.078, 10.651], [0.529, 7.211, 10.546], [3.261, 10.345, 8.13], [5.78, 2.743, 9.982], [5.552, 5.653, 12.219], [1.908, 7.83, 9.971], [1.821, 9.42, 9.869], [0.581, 8.024, 14.08], [9.175, 4.836, 8.894], [6.327, 1.685, 5.497], [5.993, 0.391, 6.425], [7.124, 10.105, 10.389], [4.427, 9.936, 13.211], [0.166, 2.249, 6.13], [3.303, 5.57, 6.572], [9.329, 5.88, 12.16], [5.41, 5.811, 7.963], [2.508, 6.942, 6.99], [5.95, 9.58, 12.736], [6.423, 2.992, 11.425], [7.741, 8.82, 9.6], [2.224, 7.022, 8.582], [3.272, 8.268, 6.497], [9.987, 6.098, 8.227], [8.67, 9.215, 6.788], [1.891, 0.118, 5.956], [8.49, 7.926, 10.731], [4.352, 3.371, 7.834], [6.458, 1.555, 12.146], [10.084, 5.055, 5.825], [0.534, 0.724, 6.66], [9.916, 4.332, 10.234], [1.067, 7.062, 6.278], [3.633, 0.11, 12.008], [5.42, 3.975, 12.267], [8.748, 9.251, 8.409], [8.274, 3.358, 5.416], [9.363, 3.619, 7.855], [5.638, 2.512, 8.422], [2.312, 2.206, 12.919], [7.051, 0.041, 11.956], [4.035, 5.913, 12.849], [9.316, 4.284, 11.752], [4.597, 10.316, 5.857], [0.81, 0.624, 8.289], [6.348, 6.304, 9.163], [2.27, 1.028, 11.826], [3.114, 7.245, 12.73], [2.168, 0.381, 9.179], [7.698, 5.417, 9.158], [8.372, 10.331, 12.785], [9.911, 3.319, 12.841], [8.703, 8.939, 19.865], [1.18, 9.402, 14.659], [5.734, 1.184, 19.713], [1.578, 0.987, 24.082], [1.43, 0.16, 20.225], [2.447, 7.144, 17.324], [3.327, 7.386, 24.514], [3.326, 10.193, 24.454], [6.825, 10.195, 24.462], [6.828, 2.136, 24.513], [3.327, 4.943, 24.46], [9.815, 9.011, 18.055], [4.833, 3.678, 18.603], [1.935, 9.54, 18.719], [8.567, 4.99, 22.506], [3.386, 8.741, 20.938], [8.576, 7.711, 22.698], [8.576, 0.989, 24.084], [5.076, 10.238, 22.501], [0.006, 1.27, 16.54], [9.916, 4.198, 16.543], [5.097, 9.823, 20.319], [-0.251, 4.117, 20.813], [1.577, 6.238, 24.087], [1.651, 1.844, 18.925], [-0.038, 9.298, 20.823], [8.566, 10.238, 22.5], [8.085, 10.338, 15.6], [6.825, 4.946, 24.468], [5.076, 4.99, 22.505], [5.078, 0.988, 24.086], [1.447, 4.539, 18.407], [5.099, 4.774, 20.335], [3.609, 5.91, 19.578], [3.327, 2.134, 24.512], [-0.172, 3.574, 22.986], [9.002, 0.158, 17.325], [1.568, 4.854, 20.385], [1.575, 4.985, 22.504], [1.146, 6.722, 19.973], [3.329, 8.823, 22.983], [1.578, 2.459, 22.695], [5.077, 7.711, 22.701], [1.574, 10.234, 22.499], [2.717, 7.75, 19.342], [7.542, 2.068, 19.463], [-0.175, 10.193, 24.452], [-0.172, 7.386, 24.512], [6.518, 5.997, 19.763], [5.31, 5.942, 16.898], [-0.172, 8.823, 22.982], [8.983, 0.721, 19.474], [6.827, 3.579, 22.989], [8.35, 5.178, 20.378], [6.828, 7.387, 24.515], [3.328, 3.574, 22.986], [6.834, 3.602, 20.878], [0.842, 3.037, 17.176], [-0.171, 2.134, 24.511], [8.576, 6.24, 24.09], [5.079, 2.461, 22.7], [4.647, 8.561, 18.723], [6.214, 7.716, 17.553], [5.078, 6.239, 24.09], [8.577, 2.462, 22.698], [-0.174, 4.944, 24.457], [8.304, 3.893, 18.839], [3.777, 1.956, 18.974], [3.281, 3.644, 20.827], [1.577, 7.708, 22.697], [4.19, 0.9, 17.365], [6.827, 8.828, 22.986], [7.314, 9.334, 18.298], [7.736, 8.094, 14.381], [3.959, 3.098, 14.238], [5.996, 2.681, 15.344], [3.452, 5.198, 17.455], [3.028, 9.409, 16.345], [8.951, 6.931, 19.67], [6.841, 8.984, 20.87], [3.388, 0.665, 20.448], [5.647, 8.83, 16.035], [4.398, 0.382, 14.527], [7.83, 6.847, 16.649], [0.895, 0.272, 12.008], [7.454, 1.704, 17.519], [10.173, 1.112, 13.771], [2.539, 3.535, 16.227], [10.109, 7.346, 15.153], [6.062, 0.687, 16.118], [7.307, 4.308, 16.57], [-0.197, 6.624, 17.461]]}, "run_times": ["melt and quench of 2 cells with the learned potential PET-MAD, 64 runs (164 atoms): 3,224 to 7,169 s each on 4 vCPUs (AMD EPYC, Intel Xeon).", "r²SCAN relaxation, 128 runs (164 atoms): 343 to 2,541 s each on 16 vCPUs (AMD EPYC, Intel Xeon).", "HSE06 single point, 4 runs (164 atoms): 760 to 2,092 s each on 16 vCPUs (AMD EPYC, Intel Xeon)."]}